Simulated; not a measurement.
{"formula": "TaFeRuPt", "space_group": "Pmmm", "property": "magnetic moments under pressure", "method": {"name": "r²SCAN, from cells of slightly less and more volume with the shape and atoms relaxed, at 0 K", "program": "dft", "known_error": "In our tests of r²SCAN on three strongly magnetic metals, the net moment's fall with pressure was within 12% of the measured one in two of them, but three times too small in YFe₂, and in 29 crystals whose d ln m/d ln V was 1 or more, another meta-GGA found no magnetic order in half, and typically differed by a factor of two in the rest."}, "notes": ["The values leave out spin–orbit coupling.", "The remaining notes are on the crystal's structure and ground state.", "r²SCAN puts the magnetic metals Cr, Fe and Co too low in energy beside many of their compounds, so one that has been made can seem unstable, most of all where that element is among its competing phases.", "r²SCAN can give a metal moments that are too large, or that the real one lacks, and can choose the wrong order."], "values": {"log_moment_slope_with_log_volume": 1.17, "hydrostatic_bulk_modulus_GPa": 248}, "structure": {"cell": {"a": 3.713, "b": 3.845, "c": 4.071}, "sites": [["Ta", "1a", 0, 0, 0], ["Fe", "1g", 0, 0.5, 0.5], ["Ru", "1f", 0.5, 0.5, 0], ["Pt", "1d", 0.5, 0, 0.5]], "relaxed_in": "r²SCAN", "starting_structure": "a calculated one from the Alexandria database"}, "ground_state": {"method": "r²SCAN", "program": "dft", "energy_above_hull_meV_per_atom": 40, "magnetic_order": "ferromagnetic"}, "notes_on_the_results": {"notes": ["With 2% less and more volume (steps of 0.02 in ln V), and the shape and atoms relaxed, in the same magnetic order, the pressure changes by +5.17 and −4.74 GPa, which is a bulk modulus of 248 GPa. Each 1% of volume changes a by 0.23%, b by 0.38% and c by 0.39%.", "The integral of the spin density's size, which is 0.97 μB per atom, changes by −2.45% when squeezed and by +2.22% when stretched, so d ln m/d ln V is 1.17. The net moment changes by −0.040 and +0.030 μB per formula unit."]}, "run_times": {"this_property": ["r²SCAN relaxation in a fixed cell, 6 runs (4 atoms, 3,456 k-points, spin-polarised, 1 step): 11 to 23 s each on 16 vCPUs (AMD EPYC), summing to 98 s."]}}